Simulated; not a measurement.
{"formula": "Hf3Pd2Al4", "space_group": "C2/m", "property": "relaxed structure and formation energy", "method": {"name": "r²SCAN", "program": "dft", "known_error": "On alloys and other crystals with few anions or none in our tests, it missed measured formation enthalpies by 0.05 eV per atom and volumes by 1.5% on average. Its competing phases and elements may have used any of our builds. Put on one zero, their energies agreed within 0.13 meV per atom in nine of ten, but about one magnetic run in fifty ended in another state."}, "notes": ["A learned potential took the relaxation's first steps, and DFT finished it. No distortion of lower symmetry was looked for, except any that an order of spins or orbitals brings, so the crystal may be unstable against one.", "The values with spin–orbit coupling rest on a further run, with no atom moved. All the others leave it out.", "The hull is built from a list of measured and predicted phases of these elements, in the same method. Most of those were relaxed by a learned potential and then loosely by DFT, which in a few left the potential's cell as it was.", "In our tests the cohesive energies of 22 transition metals missed by 0.4 eV per atom on average, and a compound carries its elements' errors in proportion.", "The states at the Fermi level are averaged over about 0.1 eV.", "A label such as Hf1 counts that element's sites, in the structure's order.", "The formation energy is relative to hcp Hf, fcc Pd (ferromagnetic in r²SCAN, unlike the real metal; the moments lower that metal by about 10 meV per Pd atom) and fcc Al.", "Our list of phases has no other structure of this formula, so none was compared."], "values": {"formation_energy_eV_per_atom": -0.632, "energy_above_hull_meV_per_atom": 81, "cohesive_energy_eV_per_atom": 5.26, "band_gap_eV": 0.0, "states_at_fermi_level_per_eV_per_atom": 0.57, "unenhanced_sommerfeld_coefficient_mJ_per_K2_per_mol_of_atoms": 1.34, "density_g_per_cm3": 9.12, "volume_Å3_per_atom": 17.31, "magnetic_order": "none", "formation_energy_with_spin_orbit_eV_per_atom": -0.631, "band_gap_with_spin_orbit_eV": 0.0, "states_at_fermi_level_with_spin_orbit_per_eV_per_atom": 0.57, "dimensions_of_bonding": 3, "is_polar": false, "nearest_neighbours_Å": {"Pd–Al": 2.51, "Hf–Pd": 2.81, "Hf–Al": 2.87}, "neighbours": {"Hf1": "8 Al (4 at 2.91, 2 at 3.04 and 2 at 3.12 Å), 4 Pd at 2.99 Å and 2 Hf at 3.09 Å", "Hf2": "4 Pd (1 at 2.81, 2 at 3.04 and 1 at 3.17 Å), 8 Al at 2.87 to 3.03 Å and 2 Hf at 3.02 and 3.09 Å", "Pd": "5 Al at 2.51 to 2.99 Å and 6 Hf at 2.81 to 3.17 Å", "Al1": "3 Pd (2 at 2.56 and 1 at 2.78 Å), 1 Al at 2.70 Å and 6 Hf at 2.96 to 3.12 Å", "Al2": "2 Pd at 2.51 and 2.99 Å, 2 Al at 2.60 Å and 6 Hf at 2.87 to 3.04 Å"}, "shortest_distances_of_other_pairs_Å": {"Pd–Pd": 3.99}, "lowest_mixture_of_other_formulas": [{"formula": "Hf2PdAl3", "space_group": "P6_3/mmc", "share_of_atoms": 0.667, "formation_energy_eV_per_atom": -0.683, "structure_is_from": "the Materials Project"}, {"formula": "HfPdAl", "space_group": "P-62c", "share_of_atoms": 0.333, "formation_energy_eV_per_atom": -0.77, "structure_is_by_analogy": true}], "energy_above_that_mixture_meV_per_atom": 81}, "structure": {"cell": {"a": 9.731, "b": 4.418, "c": 8.343, "beta": 119.69}, "sites": [["Hf", "2a", 0, 0, 0], ["Hf", "4i", 0.3449, 0, 0.3211], ["Pd", "4i", 0.3863, 0, 0.7222], ["Al", "4i", 0.0861, 0, 0.4132], ["Al", "4i", 0.2881, 0, 0.9491]], "relaxed_in": "r²SCAN", "before_relaxation": {"source": "a calculated one from the Alexandria database", "space_group": "C2/m", "cell": {"a": 9.778, "b": 4.452, "c": 8.382, "beta": 119.94}, "sites": [["Hf", "2a", 0, 0, 0], ["Hf", "4i", 0.3432, 0, 0.3224], ["Pd", "4i", 0.3859, 0, 0.7217], ["Al", "4i", 0.083, 0, 0.411], ["Al", "4i", 0.2891, 0, 0.9506]]}}, "notes_on_the_results": {"notes": ["No lower state came from starting with parallel or opposed spins."]}, "run_times": {"relaxation_and_ground_state": ["The learned potential PET-MAD, first guess at the structure, which DFT may not use (9 atoms): 11 s on 4 vCPUs (Intel Xeon).", "r²SCAN single point, 4 runs (9 atoms): from 8 s (60 k-points, spin-polarised) to 10 s (240 k-points, light settings) on 4 vCPUs (AMD EPYC), summing to 37 s.", "r²SCAN single point, 9 runs: from 7 s (9 atoms, 576 k-points) to 33 s (18 atoms, 120 k-points, spin-polarised, light settings) on 16 vCPUs, summing to 2.6 min.", "r²SCAN relaxation (9 atoms, 240 k-points, 5 steps): 18 s on 16 vCPUs (Intel Xeon).", "r²SCAN single point with band energies (9 atoms, 288 k-points, bands at 414 k-points): 9 s on 16 vCPUs (AMD EPYC).", "r²SCAN single point with density of states (9 atoms, 162 k-points, 1,296-point k-mesh for the density of states): 12 s on 16 vCPUs (Intel Xeon).", "r²SCAN+SOC single point with density of states (9 atoms, 162 k-points, 1,296-point k-mesh for the density of states): 45 s on 16 vCPUs (Intel Xeon).", "Together these used 68 vCPU-minutes."]}}